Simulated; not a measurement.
{"formula": "Cs2Ag2TiS4", "space_group": "P4_2/mcm", "property": "relaxed structure and ground state", "method": {"name": "SCAN", "program": "VASP 6.6.1", "in_general": "The crystal is relaxed with density functional theory in VASP, a plane-wave PAW code, using SCAN, a meta-GGA functional, with spin. DFT starts from a learned potential's guess (PET-MAD or PET-OMat) where that lies near the starting structure, and from the starting structure too where the guess goes far. A few collinear magnetic orders are tried wherever a moment survives, and the relaxation keeps the starting symmetry unless such an order lowers it. All this is at 0 K, for perfectly ordered crystals, without zero-point energy, spin–orbit coupling, a Hubbard U or long-range dispersion forces. VASP gives the energies, forces and stresses, and our own optimiser moves the atoms and the cell, with the stress corrected for the finite cutoff."}, "values": {"volume_Å3_per_atom": 27.72, "density_g_per_cm3": 4.38, "formation_energy_eV_per_atom": -1.194, "band_gap_eV": 1.79, "least_direct_gap_eV": 2.11, "magnetic_order": "none"}, "structure": {"cell": {"a": 6.026, "c": 13.745}, "sites": [["Cs", "4i", 0.2697, 0.2697, 0], ["Ag", "4e", 0, 0.5, 0.25], ["Ti", "2b", 0, 0, 0.25], ["S", "8o", 0.2152, 0.2152, 0.3499]], "relaxed_in": "SCAN", "starting_structure": "a measured one from the Crystallography Open Database", "before_relaxation": {"space_group": "P4_2/mcm", "cell": {"a": 6.024, "c": 13.566}, "sites": [["Cs", "4i", 0.2714, 0.2714, 0], ["Ag", "4e", 0, 0.5, 0.25], ["Ti", "2b", 0, 0, 0.25], ["S", "8o", 0.2148, 0.2148, 0.3519]]}}, "measured": ["Measured at 153 K: a = 6.024 Å and c = 13.566 Å (Huang and Ibers, Inorganic Chemistry, 2001; COD 4319682). The relaxed volume is 1.4% larger. In the measured cell, the relaxed fractional coordinates put every atom within 0.03 Å of its measured place."], "notes_on_the_results": {"notes": ["Relaxed Cs₂Ag₂TiS₄: space group P4_2/mcm, 18 atoms in the primitive cell, 27.72 Å³ per atom, 4.38 g/cm³", "Neighbours: Cs has 8 S (4 at 3.59 and 4 at 3.74 Å) [CsS₈ cube]. Ag has 4 S at 2.55 Å and 2 Ti at 3.01 Å [AgS₄ tetrahedron, angles 95 to 119°]. Ti has 4 S at 2.29 Å and 4 Ag at 3.01 Å [TiS₄ tetrahedron]. S has 1 Ti at 2.29 Å, 2 Ag at 2.55 Å and 4 Cs (2 at 3.59 and 2 at 3.74 Å). The shortest Cs–Cs distance is 3.92 Å.", "Formation energy: −1.194 eV per atom, from bcc Cs (space group Im-3m), fcc Ag (space group Fm-3m), ω-Ti (space group P6/mmm, ferrimagnetic in SCAN, unlike the real metal; SCAN puts this form 27 meV per atom lower than hcp Ti) and orthorhombic S₈ (space group Fddd).", "Magnetism: no moments survive from a start with parallel spins.", "Band gap (SCAN): 1.79 eV, indirect, from M to Γ. The least direct gap is 2.11 eV, at M."]}, "run_times": {"this_calculation": ["VASP, SCAN single point (18 atoms, 18 k-points, spin-polarised, light settings): 15 min on 4 vCPUs (AMD EPYC).", "VASP, SCAN single point (18 atoms, 75 k-points): 5.5 min on 16 vCPUs (AMD EPYC).", "The learned potential PET-OMat, finite-difference Hessian to precondition DFT's relaxation (18 atoms): 10 s on 4 vCPUs (AMD EPYC).", "VASP, SCAN relaxation (18 atoms, 18 k-points, 3 steps): 7.0 min on 16 vCPUs (AMD EPYC).", "VASP, SCAN single point with band energies (18 atoms, 18 k-points, bands at 41 k-points): 12 min on 16 vCPUs (AMD EPYC).", "Together these used 7.6 vCPU-hours."]}}